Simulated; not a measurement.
{"formula": "Au2TiTe3", "space_group": "C2/m", "property": "refractive index and optical absorption", "method": {"name": "r²SCAN with spin–orbit coupling, by independent particles, with the shift that would give HSE06's gap without the coupling, and without excitons, local fields or phonons", "program": "dft"}, "notes": ["Optical spectrum by independent particles, in the DFT code with r²SCAN and spin–orbit coupling, on the structure that r²SCAN+rVV10 relaxed, without excitons, local fields or phonons. Each transition is smeared by 0.1 eV, which limits how well an onset is placed.", "The remaining notes are on the crystal's structure and ground state.", "Without spin–orbit coupling, a narrow gap in r²SCAN+rVV10 of a compound of Sb, Te, Hg or Tl can be too wide as well as too narrow."], "caution": "Some of these results are doubtful; see the notes after them.", "structure": {"cell": {"a": 20.279, "b": 4.127, "c": 7.337, "beta": 94.14}, "sites": [["Au", "4i", 0.0457, 0, 0.1565], ["Au", "4i", 0.2947, 0, 0.5498], ["Ti", "4i", 0.3538, 0, 0.9318], ["Te", "4i", 0.0983, 0, 0.8307], ["Te", "4i", 0.2437, 0, 0.1884], ["Te", "4i", 0.4244, 0, 0.6203]], "relaxed_in": "r²SCAN+rVV10", "starting_structure": "a guess, made by putting other elements into another crystal's structure, and relaxing or resizing it with learned potentials"}, "values": {"refractive_index_at_589_nm": null, "onset_of_direct_absorption_at_1_per_μm_eV": null}, "ground_state": {"method": "r²SCAN+rVV10", "program": "dft", "energy_above_hull_meV_per_atom": 67, "magnetic_order": "none"}, "notes_on_the_results": {"notes": ["Since the unshifted direct gap with the coupling is so narrow, none of the figures in these notes is given as a value.", "Every transition is moved up by 0.48 eV, which without the coupling would make the least direct gap 0.58 eV, as in HSE06. The coupling widens r²SCAN's least direct gap by 0.01 eV, to 0.12 eV, which the shift makes 0.59 eV. It narrows r²SCAN's band gap by 0.01 eV, and the same change turns the 0.41 eV in HSE06 into 0.40 eV.", "Averaged over polarisations, absorption reaches 1 per μm (10⁴ cm⁻¹) at 0.59 eV, which is 0.19 eV above the band gap of 0.40 eV, and 10 per μm at 0.95 eV. At 589 nm (2.10 eV) it is 43 per μm.", "Some polarisation reaches 1 per μm at 0.59 eV, and at 0.69 eV all of them do, a spread of 0.10 eV. The first polarisation lies along b and the last at 32° from c, 90° apart.", "Up to 8 eV, the mean ε₂, smoothed by 0.1 eV, has a peak of 17 at 2.5 eV.", "With the ions held, the mean permittivity is 22.63 in the static limit, for a long-wave index of 4.76 and a birefringence of 0.850. At 589 nm the mean refractive index is 3.97 (3.53 along b, 4.14 at 43° from a and 4.22 at 39° from c), with a birefringence of 0.690. That photon's energy lies above the direct gap, so the index there is the real part of a complex one, and can change fast with the wavelength. The mean index doesn't rise from 656 nm to 486, where it is 4.15 and 3.65, so it has no Abbe number.", "Sunlight (AM1.5G) offers 66.9 mA/cm² above the band gap of 0.40 eV, of which a film 500 nm thick on a mirror, with no reflection at its front, absorbs 62.5 by direct transitions. With only the radiative loss of a perfect absorber with that gap, the film's efficiency would be 9.0%.", "Without the coupling, by the same functional and shift, absorption would reach 1 per μm at 0.58 eV, which is 0.17 eV above its band gap of 0.41 eV; the spread between polarisations would be 0.13 eV; at 589 nm the absorption would be 42 per μm and the index 3.99; the film's efficiency would be 9.5%.", "The shift exceeds the unshifted direct gap with the coupling, so the strength of the absorption near the edge is uncertain. With the coupling the unshifted direct gap is under 0.15 eV. In this sum one k-point at so narrow a gap stands for its whole cell of the mesh, or is missed, so the absorption near the edge and the permittivity can be out several times over."], "on_the_method": {"known_error": "Our tests don't cover a spectrum that fails its checks."}}, "run_times": {"this_property": ["r²SCAN single point, 2 runs (12 atoms): 14 s (36 k-points) and 16 s (135 k-points) on 4 vCPUs (AMD EPYC).", "r²SCAN single point with band energies, 3 runs (12 atoms, 100 k-points): from 11 s (bands at 45 k-points) to 18 s (bands at 132 k-points) on 16 vCPUs (AMD EPYC), summing to 41 s.", "HSE06 single point with band energies, 4 runs (12 atoms, 64 k-points): from 43 s to 57 s (both of those: bands at 11 k-points) on 16 vCPUs (AMD EPYC), summing to 3.6 min.", "HSE06 single point (12 atoms, 64 k-points): 40 s on 16 vCPUs (AMD EPYC).", "r²SCAN+SOC single point with band energies (12 atoms, 60 k-points, with a search for the band edges over many further k-points): 27 s on 16 vCPUs (AMD EPYC).", "r²SCAN+SOC ground state and band symmetries (12 atoms, 144 k-points): 2.8 min on 16 vCPUs (AMD EPYC).", "r²SCAN+SOC single point with independent-particle optics (12 atoms, 135 k-points, 1,080-point k-mesh for the optics, 328 bands): 10 min on 16 vCPUs (AMD EPYC).", "r²SCAN single point with independent-particle optics (12 atoms, 135 k-points, 1,080-point k-mesh for the optics, 164 bands): 81 s on 16 vCPUs (AMD EPYC).", "r²SCAN single point with independent-particle optics (12 atoms, 135 k-points, 164 bands, k·p interpolation between the k-points): 2.2 min on 4 vCPUs (AMD EPYC).", "Together these used 5.5 vCPU-hours."]}}